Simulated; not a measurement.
{"formula": "Sn3S4", "space_group": "R-3m", "property": "optical response and colour of a metal", "method": {"name": "r²SCAN+rVV10", "program": "dft", "known_error": "In our tests on 21 metals, its reflectance near 633 nm missed the measured one by 4 percentage points in the median, but by 19 to 28 in copper, TiN and AuAl₂, and in an earlier test by 38 in VN."}, "notes": ["The spectrum is that of independent particles, without local fields or spin–orbit coupling. The free electrons' damping isn't calculated, but taken as 0.1 eV. The transitions between bands are smeared by 0.1 eV, and their lifetimes, which would smooth peaks and dips, are left out.", "A reflectance is a flat surface's at normal incidence, and the colour is that of its mirror reflection in daylight. They and ε are means over polarisations. The film is free-standing and has that mean ε, and the sunlight is AM1.5G. The sphere is far smaller than the wavelength, and a value for a range is a mean over photon energy. The dip is the lowest clear local minimum from 390 to 750 nm, and its place is only rough.", "Local fields would change ε most for light polarised perpendicular to its layers.", "The lowest plasmon is taken as the first energy at which ε₁ rises through zero with an ε₂ under 2, or under 5 if that zero is sharp. The strongest peak of energy loss can lie far higher."], "structure": {"cell": {"a": 3.913, "c": 37.184}, "sites": [["Sn", "3a", 0, 0, 0], ["Sn", "6c", 0, 0, 0.2407], ["S", "6c", 0, 0, 0.1283], ["S", "6c", 0, 0, 0.3748]], "relaxed_in": "r²SCAN+rVV10", "starting_structure": "a calculated one from the Alexandria database"}, "values": {"unscreened_plasma_energy_of_free_electrons_eV": 2.32, "least_unscreened_plasma_energy_over_polarisations_eV": 1.52, "polarisation_of_plasmon_and_onset": "across c", "lowest_plasmon_eV": 1.46, "interband_onset_eV": null, "width_of_clear_window_above_plasmon_eV": 0.0, "reflectance_percent": {"450 nm": 41, "550 nm": 32, "633 nm": 23, "650 nm": 21}, "permittivity_at_633_nm": {"ε1": 7.7, "ε2": 1.7}, "dip_in_reflectance": {"wavelength_nm": 700, "reflectance_percent": 20}, "interband_ε2": {"0.5 eV": 49, "0.75 eV": 31, "1 eV": 15, "1.25 eV": 8.3, "1.5 eV": 4.3, "2 eV": 1.7, "3 eV": 15, "5 eV": 9.1}, "colour_CIELAB": {"L*": 63, "a*": -5, "b*": -12, "C*": 13}, "sunlight_absorbed_by_an_opaque_piece_percent": 57, "daylight_through_a_10_nm_film_percent": 56, "width_of_hyperbolic_range_eV": 0.0, "absorption_of_a_small_sphere_in_water_um2_per_um3": {"400 to 700 nm": 6.3, "700 to 1350 nm": 14}, "mean_interband_ε2_from_800_to_2500_nm": 20}, "ground_state": {"method": "r²SCAN+rVV10", "program": "dft", "energy_above_hull_meV_per_atom": 97, "magnetic_order": "none"}, "notes_on_the_results": {"notes": ["The free electrons' plasma energy is 2.32 eV (2.6 across c and 1.5 along c). The plasmon is given for light polarised across c, where the crystal conducts best. With the transitions between bands, the lowest plasmon lies at 1.46 eV, where that polarisation's ε₁ rises through zero and ε₂, with the free electrons' part, is 1.7. By axis, the lowest plasmons are: 1.46 eV across c and none under 8 eV (a zero at 0.16 eV is too damped) along c.", "Up to 8 eV, the mean ε₂ of the transitions between bands has a local peak of 15 at 3.2 eV. For light polarised across c, the ε₂ of the transitions between bands is already over 1 at 0.3 eV, the lowest energy that is looked at, so no onset is given. But it falls under 1 higher up. Counting only energies below 5 eV, it stays there longest from 1.55 eV, and that stretch ends at 1.92 eV. It is over 1 at the plasmon, so no clear window, in which it would stay under 1, opens there.", "At 633 nm, depending on the polarisation, it reflects 26% across c and 18% along c, a contrast of 8 points.", "Between 0.5 and 5 eV, a small sphere of it in water absorbs with its most prominent peak at 1.33 eV, where its cross-section for each volume is 41 μm² per μm³ and ε is −3.1 + 2.4i for the polarisation that absorbs most. By 5 eV that cross-section has risen further, to 52. The sphere's plasmon needs ε₁ near −3.5 and a small ε₂.", "From 4.47 eV to 5.31 eV, ε₁ is negative for one polarisation and positive for another, and that is the widest of several such stretches. But to count as hyperbolic it has to be larger in size than ε₂ in both, and no such range is 0.05 eV wide. Within that stretch it comes nearest at 4.68 eV, where ε is −1.6 + 11i across c and 1.5 + 9.9i along c."]}, "run_times": {"this_property": ["r²SCAN+rVV10 single point with independent-particle optics (7 atoms, 432 k-points, 47 empty bands): 12 min on 4 vCPUs (AMD EPYC)."]}}